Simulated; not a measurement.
{"formula": "V2Sb", "space_group": "I4/mmm", "property": "magnetocrystalline anisotropy and orbital moments", "method": {"name": "r²SCAN with spin–orbit coupling, in the projected form, by second variation, summed by tetrahedra, without the spins' canting", "program": "dft", "known_error": "On 20 ferromagnetic metals in our tests, given their measured structures and orders, it had the measured easy direction for 16 and the anisotropy constant within a factor of two for 10, but another order can reverse its sign. r²SCAN has no unique form for spins that can tilt. On 60 random magnets with small cells, in the DFT code but with smearing, older PAW data and coarser k-meshes, the spin–orbit part in its multicollinear form, which we trust less, differed from the projected form's by a median of 21%, and had the other sign for 6."}, "notes": ["In the calculated order, spins are opposed in all of the V1–V2 pairs at 2.64 Å and in none of the V1–V1 pairs at 2.93 Å. An element's sites are numbered as they come in the structure. The real crystal's pattern can be another.", "The anisotropy is for 0 K, and includes the dipolar energy. We haven't tested the orbital moments against measurements.", "The remaining notes are on the crystal's structure and ground state.", "r²SCAN can give a metal moments that are too large, or that the real one lacks, and can choose the wrong order.", "r²SCAN's large moments on V made several metals' volumes over 5% too large in our tests."], "structure": {"cell": {"a": 4.138, "c": 12.77}, "sites": [["V", "4c", 0, 0.5, 0], ["V", "4e", 0, 0, 0.1283], ["Sb", "4e", 0, 0, 0.3515]], "relaxed_in": "r²SCAN", "starting_structure": "a calculated one from the Open Quantum Materials Database"}, "values": {"anisotropy_constant_MJ_per_m3": 0.36, "anisotropy_energy_meV_per_magnetic_atom": 0.061, "easy_axis": "c", "direction_is_clear_of_the_k_point_error": true, "orbital_moments_μB": {"spins along c": {"V1": -0.02, "V2": -0.013}, "spins along a": {"V1": -0.008, "V2": -0.02}}}, "ground_state": {"method": "r²SCAN", "program": "dft", "energy_above_hull_meV_per_atom": 0, "magnetic_order": "antiferromagnetic"}, "notes_on_the_results": {"notes": ["Spin–orbit coupling is added to the collinear state by second variation. In r²SCAN the spin moments within atomic spheres are V1 ±1.50, V2 ±1.81 μB.", "The easy axis is c. Spins at right angles to it, along a, cost 0.061 meV per magnetic atom more, so K = 0.359 MJ/m³, to within about 0.017 from the k-points and how they are summed.", "In meV per magnetic atom, the energy along a less that along c is made of +0.067 from spin–orbit coupling in second variation with smearing, +0.005 from removing the smearing and −0.011 from the dipolar fields between the atoms (without a sample's shape). Half the change in each element's spin–orbit energy is V +0.006, Sb +0.053. That splits what two elements cause together equally between them, and would add up to the first part if second order were exact.", "Orbital moments are means over a site's atoms, projected on orthogonalised (Löwdin) atomic orbitals, in second variation, and positive where parallel to the atom's spin.", "The dipolar part is summed over the spin density of the run without spin–orbit coupling. It leaves out each atom's field on itself, taking an atom to be all the points that lie nearest to it.", "In its projected form, r²SCAN sees the spin density only along the direction that is being tested, so a tilt of the spins away from that direction has no exchange field. Symmetry lets the spins cant when they lie along some of these directions. The projected form leaves out the energy of that canting, which can exceed the whole anisotropy, and reverse its sign.", "The finest k-mesh has 1,944 points. The directions' energies are summed on it by tetrahedra, which have no smearing but converge more slowly with the k-mesh. The density, the spin and orbital moments and the elements' shares have a Gaussian smearing of 0.1 eV. The PAW data and the cutoff, of 429 eV, are the defaults of the DFT code."]}, "run_times": {"this_property": ["r²SCAN single point (12 atoms, 243 k-points, spin-polarised): 16 s on 4 vCPUs (Intel Xeon).", "NumPy and SciPy, dipolar sum over the spin density: 5 s on 4 vCPUs (Intel Xeon).", "r²SCAN single point with force-theorem magnetic anisotropy, continued from the converged state (12 atoms, 243 k-points, 1,944-point k-mesh for the non-self-consistent bands, spin-polarised): 5.1 min on 4 vCPUs (Intel Xeon).", "Together these used 22 vCPU-minutes."]}}